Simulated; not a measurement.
{"formula": "K2FeF4", "space_group": "I4/mmm", "property": "magnetic ground state among collinear orders", "method": {"name": "r²SCAN+U (U = 2.5 eV on Fe)", "program": "dft", "known_error": "On oxides and halides with a U in our tests, it told rightly whether a magnet has a net moment or is an antiferromagnet in 158 of 184, missed measured ordered moments by 0.3 μB on average, and gave an order to 10 of 11 that really have none. Its competing phases and elements may have used one too. Put on one zero, their energies agreed within 0.13 meV per atom in nine of ten, but about one magnetic run in fifty ended in another state."}, "notes": ["The moments are spins alone, and a site's is that within a sphere whose radius is about 0.4 of its atom's shortest bond.", "A label such as F2 counts that element's sites, in the structure's order.", "In our tests on five chlorides and bromides, the gap in r²SCAN with a U was up to 1.5 eV too narrow. We have tested no fluoride, whose gap may be several eV too narrow."], "caution": "Some of these results are doubtful; see the notes after them.", "structure": {"cell": {"a": 4.175, "c": 12.849}, "sites": [["K", "4e", 0, 0, 0.3584], ["Fe", "2a", 0, 0, 0], ["F", "4c", 0, 0.5, 0], ["F", "4e", 0, 0, 0.1565]], "relaxed_in": "r²SCAN+U (U = 2.5 eV on Fe)", "starting_structure": "a calculated one from the Materials Cloud three-dimensional crystals database, as copied in the data set Massive Atomic Diversity"}, "values": {"magnetic_order": "antiferromagnetic", "kind_of_order_is_decided_in_this_method": true, "net_moment_μB_per_formula_unit": 0.0, "site_moments_μB": {"Fe": [3.44, -3.44], "F2": [0.04, -0.04]}, "list_of_orders": [{"order": "the ground state's order (spins opposed in all of the Fe–Fe pairs at 4.18 Å and half at 7.07 Å)", "energy_meV_per_magnetic_atom": -29}, {"order": "spins opposed in half of the Fe–Fe pairs at 4.18 Å and half at 7.07 Å", "energy_meV_per_magnetic_atom": -14.6}, {"order": "parallel spins", "energy_meV_per_magnetic_atom": 0}, {"order": "spins opposed in none of the Fe–Fe pairs at 4.18 Å and all at 7.07 Å", "energy_meV_per_magnetic_atom": 0.0}]}, "ground_state": {"method": "r²SCAN+U", "program": "dft", "energy_above_hull_meV_per_atom": 0}, "notes_on_the_results": {"notes": ["By their coarse meshes of k-points, the list's energies can be several meV off.", "Spins are opposed in all of the Fe–Fe pairs at 4.18 Å and in none at 5.90 Å. The spins form alternating (110) layers, 3.0 Å apart. The pairs that F bridges at over 140° are Fe–F–Fe at 4.18 Å (180°), all opposed.", "This is the lowest state found from six collinear starts. The list's distances and energies, per Fe, are from rougher runs with fewer k-points, on the structure relaxed from parallel spins. With the full k-points, and relaxed only where that promised a gain, this state lies 29 meV per Fe below parallel spins. Relaxing this order promised next to no gain, so its structure is the one to which the parallel start relaxed. The list leaves out the state without moments, which lies at +2037.", "The electrons with a U may settle in several states, and this is the lowest that a search found in this cell."]}}